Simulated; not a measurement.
{"formula": "MnRuAs", "space_group": "P-62m", "property": "surface energy and work function", "of": {"face": "(0 0 0 1)", "terminations": ["Ru3As2, with Mn3As at 1.81 Å beneath it as cut", "Mn3As, with Ru3As2 at 1.81 Å beneath it as cut"]}, "method": {"name": "r²SCAN on a slab", "program": "dft", "known_error": "In our r²SCAN tests on four faces of Fe and Ni, work functions were 0.25 to 1.0 eV too low, and Fe's mean surface energy matched measurement; other magnets' are untested."}, "notes": ["The slab was started in the crystal's magnetic order, and no other was tried at the face.", "The surface stress is rough: in our test on one face of a metal, it went from 0.8 to 1.9 N/m with the mesh and the thickness.", "The moments are sizes, for each element's outermost atoms, however deep those lie. Each is within a sphere whose radius is about 0.4 of its atom's shortest bond, so a change in that bond at the face changes the value by that alone.", "The cut breaks 24.5 Mn–Ru (2.86 to 2.93 Å), 16.3 Mn–As (2.68 Å) and 8.2 Ru–As (2.46 Å) bonds per nm², for the two new faces together.", "The slab's two sides differ, so its energy and stress are their means, and any pair of numbers is in the order of the terminations.", "The slab is bare and stoichiometric. A learned potential (PET-OMat) chose its cut and starting positions, from which r²SCAN relaxed it, with its middle held. A reconstruction may have been missed, and no other thickness was tried.", "The remaining notes are on the crystal's structure and ground state.", "r²SCAN can give a metal moments that are too large, or that the real one lacks, and can choose the wrong order.", "r²SCAN's large moments on Mn made several metals' volumes over 5% too large in our tests."], "caution": "The crystal's structure or ground state is in some doubt; see the notes after the results.", "values": {"mean_surface_energy_J_per_m2": 1.64, "work_function_eV": [4.7, 3.37], "mean_tensile_surface_stress_averaged_over_directions_N_per_m": -0.7, "outer_atoms_move_out_from_slab_middle_A": [{"Ru": -0.36, "As": 0.12}, {"Mn": -0.22, "As": 0.25}], "moment_within_spheres_of_topmost_atoms_μB": [{"Mn": 3.74}, {"Mn": 4.07}], "their_moment_within_spheres_in_the_crystal_μB": [{"Mn": 3.9}, {"Mn": 3.9}]}, "structure": {"cell": {"a": 6.518, "c": 3.611}, "sites": [["Mn", "3f", 0.4032, 0, 0], ["Ru", "3g", 0.743, 0, 0.5], ["As", "1a", 0, 0, 0], ["As", "2d", "1/3", "2/3", 0.5]], "relaxed_in": "r²SCAN", "starting_structure": "a measured one from the Crystallography Open Database", "slab": {"atoms": 27, "thickness_A": 10.8, "surface_cell": {"a": 6.52, "b": 6.52, "gamma": 120.0}}}, "ground_state": {"method": "r²SCAN", "program": "dft", "energy_above_hull_meV_per_atom": 0, "magnetic_order": "ferromagnetic"}, "notes_on_the_results": {"notes": ["The remaining notes are on the crystal's structure and ground state.", "Learned potentials relaxed some other structures of this formula and put them higher, and DFT didn't calculate them, so one may still be lower."]}, "run_times": {"this_property": ["The learned potential PET-OMat, first guess at the structure, which DFT may not use (9 atoms): 8 s on 4 vCPUs (Intel Xeon).", "The learned potential PET-OMat, screening and relaxations of candidate slabs, 3 runs (at most 96 atoms): from 38 s (1 face) to 4.9 min (11 faces) on 16 vCPUs (AMD EPYC), summing to 7.1 min.", "r²SCAN relaxation in a fixed cell (45 atoms, 25 k-points, spin-polarised, cell with vacuum, 6 steps): 10 s on one H100 GPU.", "r²SCAN relaxation in a fixed cell, 2 runs (spin-polarised, cell with vacuum, 5 steps): 98 s (27 atoms, 36 k-points) and 2.1 min (18 atoms, 60 k-points) on 16 vCPUs (Intel Xeon).", "r²SCAN single point, 5 runs (spin-polarised): from 22 s (9 atoms, 1,458 k-points) to 6.2 min (45 atoms, 64 k-points, cell with vacuum) on 16 vCPUs (Intel Xeon), summing to 11 min.", "r²SCAN single point (9 atoms, 1,728 k-points, spin-polarised): 9.2 min on 4 vCPUs (Intel Xeon Platinum 8259CL).", "Together these used 6.5 vCPU-hours and 10 s of an H100.", "These runs were for 3 cuts of its faces together."]}}